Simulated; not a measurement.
{"formula": "Mg2In2S5", "space_group": "R3m", "property": "effective masses", "method": {"name": "r²SCAN+rVV10 without spin–orbit coupling or phonons, as the bare bands' conductivity masses, averaged over each edge's carriers at 300 K", "program": "The DFT code and BoltzTraP2 26.3.1", "known_error": "In our tests against HSE06 with spin–orbit coupling, r²SCAN's mean masses were 8% off for the electrons of 12 semiconductors and 13% off for the holes of nine, which were mostly too light."}, "notes": ["A carrier's mass is the harmonic mean over directions.", "The distance to the next band is the least at one k-point, among the states within 0.1 eV of the edge.", "Coordinates of k are in the reciprocal axes of the conventional cell.", "The remaining notes are on the crystal's structure and ground state.", "The gap in r²SCAN+rVV10 is typically 20 to 30% too narrow, by our tests."], "values": {"electron_mass_mₑ": 0.27, "electron_masses_by_direction_mₑ": {"in the ab plane": 0.25, "along c": 0.31}, "electron_density_of_states_mass_mₑ": 0.26, "effective_density_of_conduction_states_at_300_K_per_cm3": 3.3e+18, "conduction_bottom_at": "Γ", "distance_to_the_next_conduction_band_eV": 1.02, "hole_mass_mₑ": 2.5, "hole_masses_by_direction_mₑ": {"in the ab plane": 1.8, "along c": 10}, "hole_density_of_states_mass_mₑ": 7.0, "effective_density_of_valence_states_at_300_K_per_cm3": 4.6e+20, "valence_top_at": "near k = (0.14, 0.16, 1.46)", "distance_to_the_next_valence_band_eV": 0.12}, "structure": {"cell": {"a": 4.049, "c": 43.906}, "sites": [["Mg", "3a", 0, 0, 0], ["Mg", "3a", 0, 0, 0.1615], ["In", "3a", 0, 0, 0.4103], ["In", "3a", 0, 0, 0.5808], ["S", "3a", 0, 0, 0.0916], ["S", "3a", 0, 0, 0.2189], ["S", "3a", 0, 0, 0.3524], ["S", "3a", 0, 0, 0.4798], ["S", "3a", 0, 0, 0.9457]], "relaxed_in": "r²SCAN+rVV10", "starting_structure": "a calculated one from the Alexandria database"}, "ground_state": {"method": "r²SCAN+rVV10", "program": "dft", "energy_above_hull_meV_per_atom": 117, "magnetic_order": "none"}, "run_times": {"this_property": ["r²SCAN+rVV10 single point with band energies, 3 runs (9 atoms, 64 k-points): from 8 s (bands at 30 k-points) to 15 s (bands at 53 k-points) on 4 vCPUs (AMD EPYC), summing to 34 s.", "r²SCAN+rVV10 single point with band energies, 4 runs (9 atoms, 64 k-points): from 11 s to 21 s (both of those: bands at 320 k-points) on 16 vCPUs, summing to 59 s.", "BoltzTraP2, band interpolation and Boltzmann transport (9 atoms, 5 bands, 511 irreducible k-points): 20 s on 4 vCPUs (AMD EPYC).", "Together these used 19 vCPU-minutes."]}}